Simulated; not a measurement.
{"formula": "Ti3Pd", "space_group": "Pm-3n", "property": "a calculation that gave no result", "of": {"calculation": "magnetocrystalline anisotropy", "settings": {"functional": "r2SCAN", "self-consistent": false}}, "method": {"name": "magnetocrystalline anisotropy, for the crystal as relaxed in r²SCAN", "program": "dft"}, "caution": "The crystal's structure or ground state is in some doubt; see the notes after the results.", "structure": {"cell": {"a": 5.054}, "sites": [["Ti", "6c", 0.25, 0, 0.5], ["Pd", "2a", 0, 0, 0]], "relaxed_in": "r²SCAN", "starting_structure": "a calculated one from the Materials Project"}, "ground_state": {"method": "r²SCAN", "program": "dft", "energy_above_hull_meV_per_atom": 0, "magnetic_order": "ferrimagnetic", "kind_of_order_is_decided_in_this_method": false}, "notes_on_the_results": {"notes": ["The anisotropy is not settled, since the spins' response to spin–orbit coupling could not be solved.", "The remaining notes are on the crystal's structure and ground state.", "The magnetic order is undecided, since the lowest states are too close to rank with confidence. DFT often gives a metal weak moments that the real one lacks, so this one's may not be real."]}, "run_times": {"this_calculation": ["r²SCAN single point with force-theorem magnetic anisotropy, stopped by an error (8 atoms, 288 k-points, spin-polarised): 19 s on 16 vCPUs (AMD EPYC)."]}}